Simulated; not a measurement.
{"formula": "CoNi3Si8", "space_group": "Pm-3m", "property": "shifts of the vibrations at Γ with pressure", "method": {"name": "harmonic modes at Γ, from force constants by perturbation theory in r²SCAN, in cells with 2% less and more volume, with the shape and atoms relaxed", "program": "The DFT code, with our own scripts for the modes and their slopes", "known_error": "In our only test on a metal, Sb, the slope was nearly twice the measured one, while in 14 insulators without moments, half of 62 measured slopes, all under 10 cm⁻¹ per GPa, were met within 0.4."}, "notes": ["A Grüneisen parameter is −d ln ν/d ln V, and a slope is that times the frequency over the bulk modulus, both at zero pressure and 0 K.", "In our tests, two codes' Grüneisen parameters differed by up to 0.15 for lines above 170 cm⁻¹, and mostly by up to 0.4 for those from 90 to 150, and none under 90 was compared.", "The k-points can move a metal's low modes far: in our tests a denser mesh raised one by half in one metal, and made a large imaginary one real in another."], "caution": "Some of these results are doubtful; see the notes after them.", "values": {"highest_mode_slope_cm-1_per_GPa": 4.2, "highest_mode_gruneisen_parameter": 1.68, "least_gruneisen_parameter_of_modes_from_50_cm-1": 1.43, "modes": [{"frequency_cm-1": 176, "symmetry": "T1u", "allowed_in": "infrared", "gruneisen_parameter": 1.59, "slope_cm-1_per_GPa": 1.6, "kinetic_energy_and_motion": "Ni 48%, Co 31%, Si 21%"}, {"frequency_cm-1": 179, "symmetry": "T2u", "allowed_in": "neither Raman nor infrared", "gruneisen_parameter": 1.53, "slope_cm-1_per_GPa": 1.6, "kinetic_energy_and_motion": "Ni 80%, Si 20%"}, {"frequency_cm-1": 270, "symmetry": "T1g", "allowed_in": "neither Raman nor infrared", "gruneisen_parameter": 1.64, "slope_cm-1_per_GPa": 2.5, "kinetic_energy_and_motion": "Si 100%; stretches Ni–Si"}, {"frequency_cm-1": 279, "symmetry": "T2g", "allowed_in": "Raman", "gruneisen_parameter": 1.58, "slope_cm-1_per_GPa": 2.5, "kinetic_energy_and_motion": "Si 100%"}, {"frequency_cm-1": 279, "symmetry": "Eu", "allowed_in": "neither Raman nor infrared", "gruneisen_parameter": 1.49, "slope_cm-1_per_GPa": 2.4, "kinetic_energy_and_motion": "Si 100%; stretches Ni–Si"}, {"frequency_cm-1": 289, "symmetry": "T1u", "allowed_in": "infrared", "gruneisen_parameter": 2.15, "slope_cm-1_per_GPa": 3.5, "kinetic_energy_and_motion": "Ni 74%, Co 24%"}, {"frequency_cm-1": 290, "symmetry": "A2u", "allowed_in": "neither Raman nor infrared", "gruneisen_parameter": 1.43, "slope_cm-1_per_GPa": 2.4, "kinetic_energy_and_motion": "Si 100%; stretches Co–Si"}, {"frequency_cm-1": 338, "symmetry": "T1u", "allowed_in": "infrared", "gruneisen_parameter": 1.96, "slope_cm-1_per_GPa": 3.8, "kinetic_energy_and_motion": "Si 51%, Ni 32%, Co 17%; stretches Ni–Si"}, {"frequency_cm-1": 356, "symmetry": "T2g", "allowed_in": "Raman", "gruneisen_parameter": 2.08, "slope_cm-1_per_GPa": 4.2, "kinetic_energy_and_motion": "Si 100%"}, {"frequency_cm-1": 398, "symmetry": "T2u", "allowed_in": "neither Raman nor infrared", "gruneisen_parameter": 2.02, "slope_cm-1_per_GPa": 4.5, "kinetic_energy_and_motion": "Si 80%, Ni 20%; stretches Ni–Si"}, {"frequency_cm-1": 406, "symmetry": "T1u", "allowed_in": "infrared", "gruneisen_parameter": 1.96, "slope_cm-1_per_GPa": 4.5, "kinetic_energy_and_motion": "Si 78%; stretches Co–Si and Ni–Si"}, {"frequency_cm-1": 443, "symmetry": "Eg", "allowed_in": "Raman", "gruneisen_parameter": 1.69, "slope_cm-1_per_GPa": 4.2, "kinetic_energy_and_motion": "Si 100%; stretches Ni–Si"}, {"frequency_cm-1": 447, "symmetry": "A1g", "allowed_in": "Raman", "gruneisen_parameter": 1.68, "slope_cm-1_per_GPa": 4.2, "kinetic_energy_and_motion": "Si 100%; stretches Co–Si"}], "bulk_modulus_GPa": 177}, "structure": {"cell": {"a": 5.351}, "sites": [["Co", "1a", 0, 0, 0], ["Ni", "3c", 0, 0.5, 0.5], ["Si", "8g", 0.2481, 0.2481, 0.2481]], "relaxed_in": "r²SCAN", "starting_structure": "an ordered model of a disordered alloy, made by putting other elements into a structure from the Materials Project or the Crystallography Open Database and relaxing it with the learned potential PET-OMat"}, "ground_state": {"method": "r²SCAN", "program": "dft", "energy_above_hull_meV_per_atom": 0, "magnetic_order": "none"}, "notes_on_the_results": {"notes": ["If it's really a metal, free electrons largely hide the infrared lines.", "A separate calculation of its harmonic spectrum, by frozen waves, found no imaginary mode at its own wavevectors."]}, "run_times": {"this_property": ["r²SCAN relaxation in a fixed cell, 3 runs (12 atoms, 9×9×9 k-mesh): from 5 s (2 steps) to 9 s (3 steps) on 16 vCPUs, summing to 22 s.", "r²SCAN DFPT Γ-point phonons with their ground state, 3 runs (12 atoms, 9×9×9 k-mesh): 3.4 to 3.7 min each on 16 vCPUs (AMD EPYC), summing to 11 min.", "Together these used 3.0 vCPU-hours."]}}